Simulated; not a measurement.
{"material": "Al0.75Sc0.25N with B on 8.33% of the cation sites, stress-free", "series": ["Wurtzites with 4 B on cation sites, in a cell of 48 formula units, stress-free: the host changes", "Al0.75Sc0.25N with n B on cation sites, in a cell of 48 formula units, stress-free: the number n changes", "Al0.75Sc0.25N with 4 X on cation sites, in a cell of 48 formula units, stress-free: the element X changes"], "method": "Plane-wave PAW DFT in our DFT code, with static nuclei, in a neutral periodic cell of 48 formula units, Al32Sc12B4N48. Structures were searched with the learned potential PET-MAD, which also proposed the steps, and relaxed on r²SCAN+rVV10's forces at the k-point (¼, ¼, ¼). Values in r²SCAN, PBEsol and LDA are each relaxed again in that functional, on its own lattice, and HSE06's are single points on the r²SCAN+rVV10 structures. Energies, gaps and charges are taken on four k-points that include Γ, after a search for lower electronic states, which also tries spin in the main method, and in the others if the gap is narrow. A gap is between the last filled and the first empty level there, a defect's included. The smooth cutoff is centred at 570 eV, or 510 eV in HSE06. The cell's size and c/a are free, and it keeps its hexagonal or cubic shape. The cations are in one fixed quasi-random arrangement. Coordinations are Hoppe's effective ones, with their weighted bond lengths. The layered structure is the wurtzite's own cell, relaxed with each column's mean buckling held at zero, so it needn't be a minimum. Rock salt and zinc blende have a quasi-random arrangement of their own. Two cells' levels are lined up by the mean electrostatic potential at their N atoms. There is no vibrational, surface or interface energy.", "known_errors": ["The checks against measurements give mean differences, for r²SCAN+rVV10 unless another method is named. Our marks were set beforehand. A value's is in brackets, and changes between compositions or stresses have to be within 50% of their size, with 80% going the right way.", "The lattice constant a, against AlScN and GaScN films: 0.8% off on 13 values (mark 1%); the changes are 31% off; 9 of 9 go the right way. This met our marks.", "The ratio c/a, against AlScN, AlBN, GaScN and ZnMgO films: 0.9% off on 20 values (mark 1.5%); the changes are 33% off; 12 of 12 go the right way. This met our marks.", "The HSE06 gap, against AlScN, AlBN, AlYN and ZnMgO films: 12% off on 13 values (mark 10%); the changes are 39% off; 7 of 8 go the right way. This missed our marks.", "The dopant's share past which rock salt is lower than wurtzite, against where it first appears in films: 33% off on 4 values (mark 25%). This missed our marks. It's 49% against 35 to 40% in AlScN, 37% against 58% in ZnMgO, and 19% against 30% in AlCrN.", "Other dopants weren't checked, nor the effects of vacancies or strain.", "VASP's r²SCAN+rVV10 differs by 1% on 7 energies (of 339 meV per formula unit on average).", "In undoped crystals, on 33 energies (of 350 meV per formula unit on average), the differences from the RPA are 3% for r²SCAN+rVV10, 5% for r²SCAN, 9% for PBEsol, 6% for LDA and 4% for HSE06.", "A doped cell's stress-free phases are searched twice, the second time harder. So a lower form may remain.", "Another quasi-random arrangement of the dopants changed 36 energies between phases by 5% on average, and 27 meV per formula unit at most."], "energy_over_the_wurtzite_phase_meV_per_formula_unit": {"layered hexagonal (held flat)": {"r²SCAN+rVV10": 157.8, "r²SCAN": 166.4, "PBEsol": 123.1, "LDA": 117.3, "HSE06": 156.3, "methods_agree_on_the_sign": "yes"}, "rock salt": {"r²SCAN+rVV10": 176.9, "r²SCAN": 215.9, "PBEsol": 105.3, "LDA": 86.7, "HSE06": 182.0, "methods_agree_on_the_sign": "yes"}, "zinc blende": {"r²SCAN+rVV10": 94.8, "r²SCAN": 96.0, "PBEsol": 86.2, "LDA": 87.4, "HSE06": 99.9, "methods_agree_on_the_sign": "yes"}}, "lowest_of_these": {"r²SCAN+rVV10": "wurtzite", "r²SCAN": "wurtzite", "PBEsol": "wurtzite", "LDA": "wurtzite", "HSE06": "wurtzite"}, "changes": {"from": "AlN with Sc on 25% of the cation sites, stress-free", "the layered hexagonal (held flat) phase's energy over the wurtzite phase's, in meV per formula unit": {"r²SCAN+rVV10": 46.2, "r²SCAN": 44.1, "PBEsol": 48.3, "LDA": 50.9, "HSE06": 46.6, "methods_agree_on_the_sign": "yes"}, "the rock salt phase's energy over the wurtzite phase's, in meV per formula unit": {"r²SCAN+rVV10": 19.2, "r²SCAN": 13.5, "PBEsol": 30.8, "LDA": 33.3, "HSE06": 21.7, "methods_agree_on_the_sign": "yes"}, "the zinc blende phase's energy over the wurtzite phase's, in meV per formula unit": {"r²SCAN+rVV10": -5.0, "r²SCAN": -2.9, "PBEsol": -7.2, "LDA": -9.1, "HSE06": -3.8, "methods_agree_on_the_sign": "yes"}, "the wurtzite phase's gap, in eV": {"r²SCAN+rVV10": -1.38, "r²SCAN": -1.4, "PBEsol": -1.25, "LDA": -1.25, "HSE06": -1.43, "methods_agree_on_the_sign": "yes"}, "the wurtzite phase's last filled and first empty levels, in eV": {"HSE06": [1.15, -0.28]}}, "phases": {"wurtzite": {"search": "PET-MAD relaxed 75 starts, of which 75 kept this phase, and r²SCAN+rVV10 refined 4.", "r²SCAN+rVV10": {"a_A": 3.206, "c_A": 4.957, "c_over_a": 1.546, "mean_u": 0.3853, "least_and_most_buckling_of_a_column_A": [0.32, 0.89], "volume_per_cation_site_A3": 22.06, "by_element": {"Al": {"coordination": 3.9, "bond_A": 1.897, "bader_charge_e": 2.49}, "B": {"coordination": 2.9, "bond_A": 1.507, "bader_charge_e": 2.25}, "Sc": {"coordination": 4.0, "bond_A": 2.073, "bader_charge_e": 1.88}, "N": {"coordination": 3.2, "bond_A": 1.833, "bader_charge_e": -2.32}}}, "r²SCAN": {"a_A": 3.21, "c_A": 4.969}, "PBEsol": {"a_A": 3.211, "c_A": 4.95}, "LDA": {"a_A": 3.186, "c_A": 4.903}, "gap_eV": {"r²SCAN+rVV10": 2.55, "r²SCAN": 2.57, "PBEsol": 2.18, "LDA": 2.15, "HSE06": 3.38}}, "layered hexagonal (held flat)": {"r²SCAN+rVV10": {"a_A": 3.348, "c_A": 4.344, "c_over_a": 1.297, "mean_u": 0.5, "least_and_most_buckling_of_a_column_A": [0.0, 0.0], "volume_per_cation_site_A3": 21.08, "by_element": {"Al": {"coordination": 4.2, "bond_A": 1.941, "bader_charge_e": 2.51}, "B": {"coordination": 3.0, "bond_A": 1.525, "bader_charge_e": 2.25}, "Sc": {"coordination": 4.7, "bond_A": 2.103, "bader_charge_e": 1.88}, "N": {"coordination": 3.6, "bond_A": 1.879, "bader_charge_e": -2.33}}}, "r²SCAN": {"a_A": 3.352, "c_A": 4.356}, "PBEsol": {"a_A": 3.356, "c_A": 4.323}, "LDA": {"a_A": 3.331, "c_A": 4.277}, "gap_eV": {"r²SCAN+rVV10": 1.88, "r²SCAN": 1.89, "PBEsol": 1.51, "LDA": 1.46, "HSE06": 2.71}, "last_filled_and_first_empty_levels'_shifts_from_the_wurtzite_phase_eV": {"HSE06": [0.44, -0.23]}}, "rock salt": {"search": "PET-MAD relaxed 51 starts, of which 51 kept this phase, and r²SCAN+rVV10 refined 3.", "r²SCAN+rVV10": {"a_A": 4.181, "volume_per_cation_site_A3": 18.27, "by_element": {"Al": {"coordination": 5.6, "bond_A": 2.04, "bader_charge_e": 2.53}, "Sc": {"coordination": 5.8, "bond_A": 2.161, "bader_charge_e": 1.9}, "B": {"coordination": 3.0, "bond_A": 1.498, "bader_charge_e": 2.24}, "N": {"coordination": 4.4, "bond_A": 1.923, "bader_charge_e": -2.35}}}, "r²SCAN": {"a_A": 4.188}, "PBEsol": {"a_A": 4.181}, "LDA": {"a_A": 4.145}, "gap_eV": {"r²SCAN+rVV10": 2.26, "r²SCAN": 2.29, "PBEsol": 1.78, "LDA": 1.72, "HSE06": 3.11}, "last_filled_and_first_empty_levels'_shifts_from_the_wurtzite_phase_eV": {"HSE06": [-0.06, -0.32]}}, "zinc blende": {"search": "PET-MAD relaxed 59 starts, of which 59 kept this phase, and r²SCAN+rVV10 refined 3.", "r²SCAN+rVV10": {"a_A": 4.449, "volume_per_cation_site_A3": 22.01, "by_element": {"Al": {"coordination": 4.0, "bond_A": 1.902, "bader_charge_e": 2.48}, "Sc": {"coordination": 4.0, "bond_A": 2.067, "bader_charge_e": 1.87}, "B": {"coordination": 3.2, "bond_A": 1.547, "bader_charge_e": 2.22}, "N": {"coordination": 3.3, "bond_A": 1.849, "bader_charge_e": -2.31}}}, "r²SCAN": {"a_A": 4.455}, "PBEsol": {"a_A": 4.452}, "LDA": {"a_A": 4.415}, "gap_eV": {"r²SCAN+rVV10": 2.43, "r²SCAN": 2.44, "PBEsol": 2.02, "LDA": 2.03, "HSE06": 3.14}, "last_filled_and_first_empty_levels'_shifts_from_the_wurtzite_phase_eV": {"HSE06": [-0.22, -0.46]}}}, "r²SCAN+rVV10_structure_of_the_wurtzite_phase": {"cell_A": [[9.618, 0.0, 0.0], [0.0, 11.106, 0.0], [0.0, 0.0, 9.913]], "fractional_positions": {"Al": "0.9998 0.9978 0.0011; 0.1685 0.2469 0.9988; 0.0016 0.1663 0.2488; 0.1585 0.4088 0.2432; 0.9931 0.0051 0.5048; 0.1553 0.2605 0.5041; 0.0033 0.1741 0.7532; 0.0069 0.4864 0.9752; 0.1545 0.9210 0.2612; 0.9832 0.4980 0.4953; 0.1510 0.7521 0.5020; 0.9769 0.6528 0.7437; 0.1562 0.9139 0.7487; 0.3323 0.1717 0.2609; 0.5008 0.4092 0.2498; 0.5137 0.2511 0.4962; 0.3300 0.4974 0.0046; 0.4908 0.7490 0.0008; 0.5049 0.9195 0.2598; 0.5061 0.7501 0.5087; 0.5036 0.9156 0.7479; 0.8480 0.2465 0.9903; 0.6747 0.1611 0.2545; 0.6742 0.0001 0.5064; 0.8368 0.2581 0.4972; 0.6866 0.1719 0.7437; 0.8376 0.7368 0.0043; 0.8389 0.9209 0.2558; 0.6701 0.5035 0.4996; 0.8256 0.7525 0.5003; 0.6656 0.6684 0.7551; 0.8397 0.9134 0.7502", "B": "0.2033 0.3895 0.7682; 0.9947 0.7133 0.2762; 0.8858 0.3945 0.7568; 0.6138 0.5296 0.0213", "Sc": "0.1406 0.7431 0.0032; 0.3310 0.9992 0.0035; 0.5150 0.2605 0.0001; 0.3316 0.9972 0.4871; 0.3379 0.1671 0.7339; 0.5108 0.4198 0.7483; 0.3202 0.6665 0.2508; 0.3250 0.4889 0.4918; 0.3227 0.6613 0.7405; 0.6751 0.9962 0.9901; 0.8356 0.4196 0.2239; 0.6680 0.6733 0.2381", "N": "0.9991 0.0031 0.1938; 0.1691 0.2433 0.1912; 0.9999 0.1682 0.4431; 0.1403 0.4146 0.4317; 0.9984 0.0082 0.6950; 0.1580 0.2731 0.6994; 0.0090 0.1592 0.9428; 0.1828 0.4063 0.9200; 0.0161 0.4843 0.1597; 0.1311 0.7546 0.2196; 0.9893 0.6722 0.4244; 0.1453 0.9141 0.4489; 0.9602 0.4932 0.6833; 0.1372 0.7488 0.6932; 0.9785 0.6476 0.9297; 0.1553 0.9169 0.9394; 0.3302 0.0007 0.2263; 0.5051 0.2415 0.2081; 0.3306 0.1868 0.4572; 0.5156 0.4124 0.4378; 0.3296 0.9838 0.6988; 0.5239 0.2423 0.6858; 0.3356 0.1752 0.9431; 0.5114 0.4494 0.9568; 0.3311 0.4820 0.1992; 0.4892 0.7650 0.1897; 0.3283 0.6773 0.4662; 0.5184 0.9115 0.4490; 0.3018 0.4727 0.7011; 0.5080 0.7553 0.6987; 0.3281 0.6614 0.9600; 0.5003 0.9048 0.9371; 0.6702 0.9961 0.2020; 0.8354 0.2360 0.1828; 0.6767 0.1637 0.4463; 0.8252 0.4182 0.4327; 0.6751 0.0016 0.7011; 0.8484 0.2656 0.6887; 0.6862 0.1726 0.9318; 0.8701 0.3923 0.9029; 0.6453 0.4998 0.1628; 0.8645 0.7532 0.2011; 0.6649 0.6690 0.4418; 0.8346 0.9180 0.4470; 0.6494 0.5235 0.6786; 0.8260 0.7523 0.6914; 0.6583 0.6546 0.9647; 0.8494 0.8988 0.9421"}}, "run_times": ["one phase's search with PET-MAD, and its r²SCAN+rVV10 relaxations in our DFT code, 6 runs (96 atoms): 132 to 398 s each on 8 vCPUs (AMD EPYC, Intel Xeon).", "one route's r²SCAN+rVV10 relaxations and elastic bands in our DFT code, with starts and steps from PET-MAD (96 atoms): 2,710 s on 8 vCPUs (Intel Xeon).", "r²SCAN+rVV10 single points in our DFT code, with a search for lower electronic states and Bader charges (96 atoms): 1,299 s on 8 vCPUs (Intel Xeon).", "the phases, bands and saddle relaxed again in r²SCAN, in our DFT code, with steps from PET-MAD (96 atoms): 560 s on 8 vCPUs (AMD EPYC).", "r²SCAN single points in our DFT code, with a search for lower electronic states (96 atoms): 455 s on 8 vCPUs (Intel Xeon).", "the phases, bands and saddle relaxed again in PBEsol, in our DFT code, with steps from PET-MAD (96 atoms): 955 s on 8 vCPUs (Intel Xeon).", "PBEsol single points in our DFT code, with a search for lower electronic states (96 atoms): 79 s on 8 vCPUs (AMD EPYC).", "the phases, bands and saddle relaxed again in LDA, in our DFT code, with steps from PET-MAD (96 atoms): 932 s on 8 vCPUs (Intel Xeon).", "LDA single points in our DFT code, with a search for lower electronic states (96 atoms): 93 s on 8 vCPUs (Intel Xeon).", "HSE06 single points in our DFT code, with a search for lower electronic states (96 atoms): 908 s on 16 vCPUs (Intel Xeon)."]}